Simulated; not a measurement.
{"formula": "In2O3", "crystal": "In2O3", "space_group": "Ia-3", "property": "how much a point defect lowers the lattice thermal conductivity", "of": {"defect": "Si on O's site", "site": "48e (0.0954, 0.1402, 0.6321)", "charge": 4, "unpaired_electrons": 0, "guest's_distance_from_that_site_in_r²SCAN_Å": 2.7, "masses_amu": {"Si": 28.1, "O": 16.0}, "1e20_per_cm3_as_percent_of_the_atoms": 0.13}, "series": ["Defects on O's site in In2O3, at a charge of +4, as scatterers of heat", "Si on O's site in In2O3, at each charge, as a scatterer of heat", "Si on O's site in different crystals, at a charge of +4, as a scatterer of heat"], "method": {"programs": "VASP 6.6.1 for the forces, phono3py 4.13 for three-phonon scattering and the Boltzmann equation, FourPhonon 1.3 for four-phonon scattering, and our own scripts for the sum over the three lowest branches, isotope scattering (by Tamura's formula), relaxations, force constants and T-matrix", "steps": ["The defect's spin and starting structure were taken from a separate search of ours in VASP, among several structures.", "It was relaxed in r²SCAN in supercells of 80 and 160 sites, and from r²SCAN's structure in HSE06 and in PBEsol in 80, each at that method's own lattice constants, in a uniform background charge. Its distances and stretching constants are given for the large supercell in r²SCAN, and for the small one in the other two.", "In each of those, force constants were calculated for the guest and its first neighbours, and for any far-moved or spin-bearing atoms and their neighbours, by moves of ±0.02 Å, with symmetry used for equivalent atoms. In r²SCAN's small supercell that was done for the nearest 24 atoms, out to about the second neighbours, and every method takes the outer ones' part from there. HSE06 and PBEsol take the change from the small supercell to the large one from r²SCAN. Further out, to about 9 Å, the change in the force constants comes from the defect's strain and the pure crystal's third-order constants.", "Each phonon's rate of scattering is the T-matrix's, which holds to all orders for one defect in an endless crystal (after Mingo and others, 2010). It's averaged over the defect's orientations, multiplied by the concentration, and added to the phonon's other rates. A rate that is given for a frequency is a weighted mean over the phonons within about 12% of it, each scaled to it as the fourth power (or within about 20% and as the square, for the pure crystal's). So near a sharp resonance it can be far from the rate at that very frequency. Mass and bonds interfere, so their separate parts don't add up to the whole. A resonance here is a frequency at which one scattering channel's phase shift rises through an odd multiple of π/2, where that channel scatters as strongly as it can. It may be sharp or very broad, and is counted only if the shift goes on by at least 0.1π before it falls back. The shifts are found with the crystal's spectrum smoothed over about 0.2% of its highest frequency, so a resonance that needs a sharper feature of that spectrum, such as a flat band's edge, isn't counted. In 200 tests on coarser grids of frequencies and wavevectors, 96% gave the same result within 3%. In the others the lowest resonance moved by up to 60%, or was found on only one grid.", "The pure crystal was relaxed in each method, at 0 K and with no thermal expansion. HSE06's was relaxed in r²SCAN with the hybrid's change in the forces and stress added, as found in a supercell of 80 atoms.", "Its harmonic force constants come from moving each atom by ±0.02 Å, in r²SCAN in a supercell of 160 atoms. HSE06's and PBEsol's are those, plus the method's own difference from r²SCAN in 80 atoms. Each supercell has one k-point, away from Γ, and a cutoff of 420 eV. The dipoles' long-range part has VASP's Born charges in PBEsol, and the electronic permittivity in r²SCAN from our DFT code. It's multiplied by 1.06 in HSE06 and 0.88 in PBEsol, as fitted to their distant force constants.", "Its third- and fourth-order constants were fitted to the forces in small, randomly shaken supercells, in r²SCAN and in PBEsol. HSE06 has no fit of its own. It takes r²SCAN's, with the third order multiplied by 1.03, the ratio of the two methods' cubic forces in one shaken supercell.", "The conductivity is the lattice's alone, with three-phonon, four-phonon and natural isotope scattering, and is a mean over directions unless one is named. Relaxation times were summed over a mesh of 343 wavevectors, except in the three lowest branches, which our own script summed over 6,000 distinct ones that crowd towards Γ. There the three- and four-phonon rates are interpolated, with the three-phonon ones near Γ calculated on meshes two and four times as fine. For longer waves than were calculated, both are taken to fall as the square of the frequency. What the full solution of the Boltzmann equation adds to the relaxation times' result was taken from a mesh of 125 wavevectors, and the tunnelling between branches was added."], "known_error": "This method missed our pass mark against measurements at 300 K. For 11 impurities that give few free carriers, r²SCAN's added thermal resistivity is typically off by a factor of 1.6, either way, where the mark was 1.5. The worst three are off by 2.5 to 3, and the conductivity itself typically by 22%. Of 21 pairs of their samples that differ clearly, 15 are in the right order. A twelfth impurity gave no result. No oxide is in that check. It's much worse for dopants that give free carriers. For five in Si, 3C-SiC and GaN, the measured added resistivity is typically four times r²SCAN's, and can be far more, probably because the carriers' own scattering is left out. So these values aren't those of a crystal with that many free carriers. The change in the force constants is cut off beyond the nearest atoms, in every method alike. Against r²SCAN's own forces for a frozen sound wave, on ten dopants, that put the bonds' part of the scattering off by about 10% in the middle of the acoustic band, and by a typical factor of 1.5 (2.7 at worst) at the lowest frequencies tested, either way. Against published calculations of 12 defects, r²SCAN's added resistivity is within 40% for nine. For three shallow dopants it's about two to four times smaller than theirs, which we haven't explained."}, "results": {"r²SCAN": {"mean_conductivity_at_300_K_without_free_carriers_W_per_m_K": {"pure": 12.9, "1e17 per cm³": 12.8, "1e18 per cm³": 12.5, "1e19 per cm³": 10.5, "1e20 per cm³": 5.91, "1e21 per cm³": 2.55}, "defects_per_cm3_that_lower_it_by": {"a tenth": 4.5e+18, "half": 7.7e+19}, "with_1e20_defects_per_cm3": {"fall_at_300_K_percent": 54, "added_thermal_resistivity_at_300_K_m_K_per_kW": 92, "conductivity_at_300_K_with_part_of_the_scattering_W_per_m_K": {"the change of mass alone": 12.9, "the change of the bonds alone": 5.92}, "other_conductivities_W_per_m_K": {"at 200 K": {"pure": 22.4, "with_defects": 7.65}, "at 400 K": {"pure": 9.29, "with_defects": 5.0}, "at 600 K": {"pure": 6.12, "with_defects": 3.93}, "with boundaries that limit free paths to 20 nm, at 300 K": {"pure": 3.85, "with_defects": 2.6}, "with boundaries that limit free paths to 100 nm, at 300 K": {"pure": 6.41, "with_defects": 3.3}, "with boundaries that limit free paths to 1000 nm, at 300 K": {"pure": 10.1, "with_defects": 4.35}}, "below_which_half_of_the_heat_is_carried_by_relaxation_times_at_300_K": {"frequency_THz": {"pure": 1.6}, "free_path_nm": {"pure": 140}}, "mean_scattering_rates_of_phonons_at_300_K_per_ns": {"0.5 THz": {"by_the_defects": 1.4, "by_their_mass_alone": 0.00017, "by_their_bonds_alone": 1.4, "in_the_pure_crystal": 4.0}, "1 THz": {"by_the_defects": 35, "by_their_mass_alone": 0.0026, "by_their_bonds_alone": 35, "in_the_pure_crystal": 14}, "1.5 THz": {"by_the_defects": 300, "by_their_mass_alone": 0.013, "by_their_bonds_alone": 300, "in_the_pure_crystal": 30}, "2 THz": {"by_the_defects": 270, "by_their_mass_alone": 0.042, "by_their_bonds_alone": 270, "in_the_pure_crystal": 52}, "3 THz": {"by_the_defects": 210, "by_their_mass_alone": 0.15, "by_their_bonds_alone": 210, "in_the_pure_crystal": 110}, "4 THz": {"by_the_defects": 180, "by_their_mass_alone": 0.2, "by_their_bonds_alone": 180, "in_the_pure_crystal": 190}}}, "lowest_resonance": {"frequency_THz": 1.5}, "the_guest's_neighbours": [{"to": "1 O", "distance_Å": 1.61, "stretching_constant_eV_per_Å2": 27.6}, {"to": "1 O", "distance_Å": 1.62, "stretching_constant_eV_per_Å2": 25.5}, {"to": "1 O", "distance_Å": 1.64, "stretching_constant_eV_per_Å2": 23.5}, {"to": "1 O", "distance_Å": 1.66, "stretching_constant_eV_per_Å2": 20.5}, {"to": "2 In", "distance_Å": 2.85, "stretching_constant_eV_per_Å2": 5.4}, {"to": "1 In", "distance_Å": 2.9, "stretching_constant_eV_per_Å2": 4.2}, {"to": "1 In", "distance_Å": 4.82, "stretching_constant_eV_per_Å2": 0.3}], "O's_neighbours_in_the_pure_crystal": [{"to": "1 In", "distance_Å": 2.14, "stretching_constant_eV_per_Å2": 6.1}, {"to": "1 In", "distance_Å": 2.19, "stretching_constant_eV_per_Å2": 4.3}, {"to": "1 In", "distance_Å": 2.21, "stretching_constant_eV_per_Å2": 3.6}, {"to": "1 In", "distance_Å": 2.23, "stretching_constant_eV_per_Å2": 3.3}], "principal_stiffnesses_against_moving_that_atom_alone_eV_per_Å2": {"Si": [38.6, 45.4, 50.0], "O in the pure crystal": [8.9, 9.8, 16.5]}}, "HSE06": {"mean_conductivity_at_300_K_without_free_carriers_W_per_m_K": {"pure": 12.3, "1e17 per cm³": 12.3, "1e18 per cm³": 12.0, "1e19 per cm³": 10.3, "1e20 per cm³": 5.91, "1e21 per cm³": 2.57}, "defects_per_cm3_that_lower_it_by": {"a tenth": 5.2e+18, "half": 8.8e+19}, "with_1e20_defects_per_cm3": {"fall_at_300_K_percent": 52, "added_thermal_resistivity_at_300_K_m_K_per_kW": 88, "conductivity_at_300_K_with_part_of_the_scattering_W_per_m_K": {"the change of mass alone": 12.3, "the change of the bonds alone": 5.92}, "other_conductivities_W_per_m_K": {"at 200 K": {"pure": 21.1, "with_defects": 7.64}, "at 400 K": {"pure": 8.93, "with_defects": 5.0}, "at 600 K": {"pure": 5.99, "with_defects": 3.96}, "with boundaries that limit free paths to 20 nm, at 300 K": {"pure": 3.85, "with_defects": 2.63}, "with boundaries that limit free paths to 100 nm, at 300 K": {"pure": 6.29, "with_defects": 3.35}, "with boundaries that limit free paths to 1000 nm, at 300 K": {"pure": 9.77, "with_defects": 4.4}}, "below_which_half_of_the_heat_is_carried_by_relaxation_times_at_300_K": {"frequency_THz": {"pure": 1.6}, "free_path_nm": {"pure": 130}}, "mean_scattering_rates_of_phonons_at_300_K_per_ns": {"0.5 THz": {"by_the_defects": 1.3, "by_their_mass_alone": 0.00016, "by_their_bonds_alone": 1.3, "in_the_pure_crystal": 4.2}, "1 THz": {"by_the_defects": 31, "by_their_mass_alone": 0.0025, "by_their_bonds_alone": 31, "in_the_pure_crystal": 14}, "1.5 THz": {"by_the_defects": 290, "by_their_mass_alone": 0.012, "by_their_bonds_alone": 280, "in_the_pure_crystal": 32}, "2 THz": {"by_the_defects": 280, "by_their_mass_alone": 0.038, "by_their_bonds_alone": 280, "in_the_pure_crystal": 55}, "3 THz": {"by_the_defects": 220, "by_their_mass_alone": 0.15, "by_their_bonds_alone": 220, "in_the_pure_crystal": 120}, "4 THz": {"by_the_defects": 190, "by_their_mass_alone": 0.18, "by_their_bonds_alone": 190, "in_the_pure_crystal": 210}}}, "lowest_resonance": {"frequency_THz": 1.5}, "the_guest's_neighbours": [{"to": "1 O", "distance_Å": 1.61, "stretching_constant_eV_per_Å2": 27.8}, {"to": "1 O", "distance_Å": 1.63, "stretching_constant_eV_per_Å2": 25.6}, {"to": "1 O", "distance_Å": 1.63, "stretching_constant_eV_per_Å2": 24.3}, {"to": "1 O", "distance_Å": 1.65, "stretching_constant_eV_per_Å2": 21.0}, {"to": "2 In", "distance_Å": 2.84, "stretching_constant_eV_per_Å2": 5.7}, {"to": "1 In", "distance_Å": 2.88, "stretching_constant_eV_per_Å2": 4.3}, {"to": "1 In", "distance_Å": 4.78, "stretching_constant_eV_per_Å2": 0.3}], "O's_neighbours_in_the_pure_crystal": [{"to": "1 In", "distance_Å": 2.13, "stretching_constant_eV_per_Å2": 5.9}, {"to": "1 In", "distance_Å": 2.18, "stretching_constant_eV_per_Å2": 4.2}, {"to": "1 In", "distance_Å": 2.21, "stretching_constant_eV_per_Å2": 3.4}, {"to": "1 In", "distance_Å": 2.22, "stretching_constant_eV_per_Å2": 3.3}], "principal_stiffnesses_against_moving_that_atom_alone_eV_per_Å2": {"Si": [39.9, 46.3, 52.0], "O in the pure crystal": [9.1, 10.1, 16.7]}}, "PBEsol": {"mean_conductivity_at_300_K_without_free_carriers_W_per_m_K": {"pure": 12.2, "1e17 per cm³": 12.2, "1e18 per cm³": 11.9, "1e19 per cm³": 9.87, "1e20 per cm³": 5.52, "1e21 per cm³": 2.39}, "defects_per_cm3_that_lower_it_by": {"a tenth": 4.2e+18, "half": 7.4e+19}, "with_1e20_defects_per_cm3": {"fall_at_300_K_percent": 55, "added_thermal_resistivity_at_300_K_m_K_per_kW": 99, "conductivity_at_300_K_with_part_of_the_scattering_W_per_m_K": {"the change of mass alone": 12.2, "the change of the bonds alone": 5.53}, "other_conductivities_W_per_m_K": {"at 200 K": {"pure": 21.1, "with_defects": 7.11}, "at 400 K": {"pure": 8.81, "with_defects": 4.67}, "at 600 K": {"pure": 5.85, "with_defects": 3.69}, "with boundaries that limit free paths to 20 nm, at 300 K": {"pure": 3.67, "with_defects": 2.47}, "with boundaries that limit free paths to 100 nm, at 300 K": {"pure": 6.1, "with_defects": 3.11}, "with boundaries that limit free paths to 1000 nm, at 300 K": {"pure": 9.62, "with_defects": 4.07}}, "below_which_half_of_the_heat_is_carried_by_relaxation_times_at_300_K": {"frequency_THz": {"pure": 1.5}, "free_path_nm": {"pure": 130}}, "mean_scattering_rates_of_phonons_at_300_K_per_ns": {"0.5 THz": {"by_the_defects": 1.6, "by_their_mass_alone": 0.00019, "by_their_bonds_alone": 1.6, "in_the_pure_crystal": 4.2}, "1 THz": {"by_the_defects": 43, "by_their_mass_alone": 0.0029, "by_their_bonds_alone": 42, "in_the_pure_crystal": 14}, "1.5 THz": {"by_the_defects": 320, "by_their_mass_alone": 0.014, "by_their_bonds_alone": 310, "in_the_pure_crystal": 31}, "2 THz": {"by_the_defects": 240, "by_their_mass_alone": 0.047, "by_their_bonds_alone": 240, "in_the_pure_crystal": 56}, "3 THz": {"by_the_defects": 200, "by_their_mass_alone": 0.16, "by_their_bonds_alone": 200, "in_the_pure_crystal": 120}, "4 THz": {"by_the_defects": 170, "by_their_mass_alone": 0.2, "by_their_bonds_alone": 170, "in_the_pure_crystal": 190}}}, "lowest_resonance": {"frequency_THz": 1.5}, "the_guest's_neighbours": [{"to": "2 O", "distance_Å": 1.63, "stretching_constant_eV_per_Å2": 24.6}, {"to": "1 O", "distance_Å": 1.66, "stretching_constant_eV_per_Å2": 21.6}, {"to": "1 O", "distance_Å": 1.67, "stretching_constant_eV_per_Å2": 20.1}, {"to": "2 In", "distance_Å": 2.84, "stretching_constant_eV_per_Å2": 5.3}, {"to": "1 In", "distance_Å": 2.86, "stretching_constant_eV_per_Å2": 4.8}, {"to": "1 In", "distance_Å": 4.81, "stretching_constant_eV_per_Å2": -0.2}], "O's_neighbours_in_the_pure_crystal": [{"to": "1 In", "distance_Å": 2.14, "stretching_constant_eV_per_Å2": 5.8}, {"to": "1 In", "distance_Å": 2.19, "stretching_constant_eV_per_Å2": 4.2}, {"to": "1 In", "distance_Å": 2.21, "stretching_constant_eV_per_Å2": 3.5}, {"to": "1 In", "distance_Å": 2.23, "stretching_constant_eV_per_Å2": 3.3}], "principal_stiffnesses_against_moving_that_atom_alone_eV_per_Å2": {"Si": [37.0, 43.4, 44.1], "O in the pure crystal": [8.4, 9.3, 15.6]}}}, "agreement": "At 300 K, 1e20 of these defects per cm³ lower the mean conductivity by 54% in r²SCAN, 52% in HSE06 and 55% in PBEsol. So the methods agree closely on the added resistivity, whose largest value is 1.13 times the smallest. Beside that of the O that it replaces, the guest's mean stiffness is 281% higher in r²SCAN, 284% higher in HSE06 and 274% higher in PBEsol. In every method the change of the bonds alone scatters more than that of mass. The lowest resonance is at 1.5 THz in r²SCAN, 1.5 THz in HSE06 and 1.5 THz in PBEsol.", "structure": {"host": {"cell_in_Å": {"r²SCAN": {"a": 10.176}, "HSE06": {"a": 10.151}, "PBEsol": {"a": 10.17}}, "sites_in_r²SCAN": [["In", "8a", 0.0, 0.0, 0.0], ["In", "24d", 0.2838, 0.0, 0.25], ["O", "48e", 0.0954, 0.1402, 0.6321]], "starting_structure": "a measured one from the Crystallography Open Database"}, "the_guest's_place_in_r²SCAN_as_fractions_of_the_cell": [0.243, 0.963, 0.501], "nearby_atoms_in_r²SCAN_in_Å_from_the_guest_with_x_along_a_and_y_in_the_plane_of_a_and_b": [["Si", 0.0, 0.0, 0.0], ["O", -0.89, -0.99, 0.91], ["O", 1.03, -0.91, -0.86], ["O", -0.87, 0.96, -1.0], ["O", 0.85, 0.99, 1.02], ["In", -0.31, 0.39, 2.8], ["In", 0.07, -2.84, 0.0], ["O", 1.7, 1.75, -1.46], ["In", 0.31, 2.83, -0.25], ["In", 0.46, 0.45, -2.81], ["In", -2.81, 0.65, 0.27], ["In", 2.87, 0.46, -0.12]]}, "notes": {"on all the methods": ["These values are for this defect alone, spread at random, with no clusters or precipitates. The higher concentrations may be far more than the crystal can dissolve.", "A charged defect comes with free carriers or with other defects that balance its charge, and their own scattering is left out, as is any heat that carriers conduct. For a shallow dopant, the free carriers can scatter more than the dopant does.", "The charge's pull on the ions is included only within the supercell. In 16 tests in r²SCAN, carrying it on to 11 Å by Coulomb's law typically raised the added resistivity by about 10% (from −4 to +21%), so it's probably a little low here, unless other charges screen that pull. The rates at the lowest frequencies typically rose by half, and at most nearly threefold, while some others fell. In 56 more tests it moved the lowest resonance by over 10% in about a tenth, and at most by a factor of two.", "In r²SCAN the guest has moved 2.7 Å off the site of the O that it replaces, so it isn't a plain substitution, and is more like an interstitial beside a vacancy.", "Spin–orbit coupling is left out.", "In r²SCAN, the added resistivity at 1e20 per cm³ changes by 4.1% without the finest mesh of wavevectors, by relaxation times, and by 2.4% if the second neighbours' own force constants come from the strain alone.", "The pure crystal's own force constants and scattering rates were calculated once beforehand, in 3,267 core-hours, which the runs below leave out.", "VASP prints its BRMIX warning once in a charged cell's first, rough run, since that starts from neutral atoms' density. That one is harmless."]}, "run_times": ["r²SCAN relaxation in VASP (80 atoms): 1,475 s on 16 vCPUs (AMD EPYC).", "r²SCAN force constants in VASP, 8 runs (80 atoms): 1,620 to 3,942 s each on 16 vCPUs (AMD EPYC, Intel Xeon).", "the change in the force constants, and the supercell's stability, 8 runs: 2 to 4 s each on 4 vCPUs (AMD EPYC, Intel Xeon).", "r²SCAN relaxation in VASP, 4 runs (160 atoms): 650 to 3,042 s each on 32 vCPUs (AMD EPYC, Intel Xeon).", "r²SCAN force constants in VASP, 19 runs (160 atoms): 1,615 to 5,780 s each on 32 vCPUs (AMD EPYC, Intel Xeon).", "the T-matrix, and the Boltzmann equation in phono3py, 3 runs: 301 to 353 s each on 16 vCPUs (AMD EPYC).", "the scattering's phase shifts, for any resonances, 3 runs: 88 to 128 s each on 16 vCPUs (AMD EPYC, Intel Xeon).", "HSE06 relaxation in VASP, 2 runs (80 atoms): 1,341 to 1,594 s each on 32 vCPUs (AMD EPYC).", "HSE06 force constants in VASP, 19 runs (80 atoms): 1,255 to 2,381 s each on 32 vCPUs (AMD EPYC, Intel Xeon).", "PBEsol relaxation in VASP (80 atoms): 995 s on 16 vCPUs (Intel Xeon).", "PBEsol force constants in VASP, 3 runs (80 atoms): 1,553 to 2,378 s each on 16 vCPUs (AMD EPYC, Intel Xeon)."]}